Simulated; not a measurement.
{"material": "P4₂/mnm TaO₂(110) on Pbcn Mo₂C(111)", "family": "joints between two conductors", "design": {"substrate": "Mo2C", "film": "TaO2", "fit": 1}, "method": "One abrupt interface between two stoichiometric slabs in vacuum, at 0 K, with the film strained to the substrate. Indices are on the axes of each space group's standard setting. Each crystal was relaxed beforehand in r²SCAN+rVV10 in VASP. The learned potential PET-MAD ranked its faces and endings, and with D3 chose the arrangement, and but for magnetic metals and some other magnets set the film's thinning and inner displacements and each slab's far face, which DFT holds as they are. r²SCAN+rVV10 in our DFT code (PAW, 480 eV, dipole correction) relaxed up to 6 Å on each side of the interface, and the same atoms of each slab alone, for up to three pairs of endings. The values are those of the pair with the highest work of separation less the cost of its two cuts, which is the potential's less what the bare slabs gain in DFT.", "check_against_measurements": {"summary": "The works were compared with published values for 30 pairs. The 6 pairs of solid elements, whose values rest on estimated surface energies, were 0.27 J/m² off (root mean square), but the 24 of a metal on a carbide, nitride or boride, mostly measured as liquid drops and then raised by 28% (the median by which the solid metals' calculated surface energies exceed their liquids' measured surface tensions), were 1.3 J/m² too high on average, and their differences hardly beat predicting none (1.15 against 1.26 J/m²). The work functions of 41 faces, nearly all of elements, were 0.31 eV off, and 0.11 eV too low on average. Works between other compounds, and the distance, are unchecked. About a fifth of the library was added after this comparison: most of its magnets, ordered alloys and semimetals, every crystal of over 24 atoms, and those with Pr, Nd or a noble gas.", "properties": {"work of separation": {"bar": "missed, with an error in a change of 1.18 J/m², against a bar of 0.45 and 1.44 for predicting no change", "least_change_taken_as_resolved": "1.45 J/m²"}, "contact potential": {"bar": "missed, with an error in a change of 0.41 eV, against a bar of 0.30 and 0.82 for predicting no change", "least_change_taken_as_resolved": "0.45 eV"}}}, "warnings": ["Nothing tests how far the two crystals would react in time, or whether this interface could be grown. Other faces, endings or oxygen contents can give very different values."], "caution": "Some of these results are doubtful; see the notes after them.", "substrate": {"formula": "Mo2C", "space_group": "Pbcn", "lattice_lengths_A": [4.721, 6.046, 5.207], "face": "(111)", "cells_in_the_ending": 1, "outer_planes_before_relaxing": "Mo₂, Mo₂ at 0.9 Å, MoC₂ at 1.3 Å, MoC₂ at 2.0 Å", "on_the_relaxed_bare_face": "each element's outermost atom lies at a depth of 0.0 Å for Mo and 0.9 Å for C", "bare_work_function_eV": 4.14}, "film": {"formula": "TaO2", "space_group": "P4_2/mnm", "lattice_lengths_A": [4.948, 4.948, 2.853], "face": "(110)", "cells_in_the_ending": 1, "outer_planes_before_relaxing": "O, Ta₂O₂ at 1.5 Å", "on_the_relaxed_bare_face": "each element's outermost atom lies at a depth of 0.0 Å for O and 1.2 Å for Ta", "note": "The lattice lengths are the unstrained crystal's, and the bare levels the strained film's.", "bare_work_function_eV": 4.26}, "fit": "5 cells of TaO₂(110) on 2 of Mo₂C(111), with [1-11] along [1-10], in 98.2 Å² and 216 atoms; the film is strained by +1.9% and −3.4% in the plane and +0.7% along its normal", "values": {"work_of_separation_J_per_m2": 2.36, "shortest_distance_across_A": 2.09, "contact_potential_eV": 0.12}, "standard_errors": {}, "definitions": {"work_of_separation_J_per_m2": "The energy to part the interface into two relaxed slabs, with the film still strained.", "shortest_distance_across_A": "The shortest distance between an atom of the substrate and one of the film.", "contact_potential_eV": "The film's work function less the substrate's, on the bare faces that join."}, "search": ["the learned potential PET-MAD, with D3's dispersion, relaxed 30 placings of 3 pairs of endings, and has a work of separation of 2.22 J/m² for this one", "Mo₂C ends, before relaxing and in one cell of its face, in Mo₂, Mo₂ at 0.9 Å, MoC₂ at 1.3 Å, MoC₂ at 2.0 Å", "TaO₂ ends, before relaxing and in one cell of its face, in O, Ta₂O₂ at 1.5 Å"], "other_endings": ["in the same DFT with Mo₂C ending in Mo, Mo₂ at 0.6 Å, MoC₂ at 1.1 Å, MoC₂ at 1.7 Å (the cut goes through a plane of Mo₂, and leaves it partly filled, with Mo), which ranks 0.17 J/m² behind: contact potential +0.26 eV and work of separation 2.14 J/m², with a bare work function of 4.00 eV for Mo₂C and O–Mo nearest across (its joined cell's furthest atom, of O, moved 1.35 Å; less sure, for a rearranged joined cell and a rearranged bare slab)", "in the same DFT with Mo₂C ending in Mo₂, MoC₂ at 0.6 Å, MoC₂ at 1.2 Å, Mo₂ at 1.6 Å, which ranks 0.51 J/m² behind: contact potential +0.05 eV and work of separation 1.84 J/m², with a bare work function of 4.21 eV for Mo₂C and O–Mo nearest across (its joined cell's furthest atom, of O, moved 1.57 Å; less sure, for a rearranged joined cell and a rearranged bare slab)"], "bonding": "shortest distance across 2.09 Å (O–Mo, the film's atom first); contacts within 1.17 times their covalent radii and 0.7 Å of both atoms' shortest: O–Mo 6.1 per nm² at 2.09–2.36 Å, Ta–Mo 9.2 per nm² at 2.62–3.13 Å", "structure": {"cell_A": [[-3.171, 6.985, 0.0], [-10.887, -6.985, 0.0], [0.0, 0.0, 38.4]], "symbols": "Mo Mo C C Mo Mo C C Mo Mo Mo Mo Mo Mo C C Mo Mo C C Mo Mo Mo Mo Mo Mo C C Mo Mo C C Mo Mo Mo Mo Mo Mo C C Mo Mo C C Mo Mo Mo Mo Mo Mo C C Mo Mo C C Mo Mo Mo Mo Mo Mo C C Mo Mo C C Mo Mo Mo Mo Mo Mo C C Mo Mo C C Mo Mo Mo Mo Mo Mo C C Mo Mo C C Mo Mo Mo Mo O Ta Ta O O O O Ta Ta O O O O Ta Ta O O O O Ta Ta O O O O Ta Ta O O O O Ta Ta O O O O Ta Ta O O O O Ta Ta O O O O Ta Ta O O O O Ta Ta O O O O Ta Ta O O O O Ta Ta O O O O Ta Ta O O O O Ta Ta O O O O Ta Ta O O O O Ta Ta O O O O Ta Ta O O O O Ta Ta O O O O Ta Ta O O O O Ta Ta O O O", "substrate_atoms": 96, "positions_from_the_learned_potential_A": [[-7.2, 2.31, 6.51], [-4.92, 0.3, 6.68], [-5.35, -3.13, 6.65], [-7.01, 0.19, 6.52], [-1.98, 0.1, 7.12], [-2.95, 5.19, 7.29], [-3.48, 1.61, 7.26], [-5.03, 5.01, 7.33], [-3.93, -1.96, 7.66], [-4.95, 2.99, 7.85], [-2.06, 2.69, 8.36], [-6.81, 0.82, 8.68], [-3.93, 0.56, 9.2], [-4.9, 5.61, 9.47], [-5.38, 2.01, 9.65], [-3.81, -1.52, 9.67], [-5.9, -1.68, 9.86], [-6.81, 3.43, 10.24], [-3.45, 6.79, 10.44], [-1.86, 3.28, 10.41], [-3.94, 3.18, 10.66], [-1.73, 1.25, 10.93], [-5.84, 0.94, 11.42], [-3.67, -0.92, 11.68], [-3.92, 5.77, 12.19], [-5.58, -3.16, 12.44], [-2.19, 0.22, 12.69], [-3.8, 3.7, 12.64], [-5.89, 3.55, 12.87], [-3.63, 1.67, 13.24], [-4.14, -1.95, 13.41], [-5.74, 1.53, 13.42], [-0.77, 1.42, 13.74], [-5.6, -0.53, 13.96], [-2.67, -0.84, 14.4], [-3.67, 4.26, 14.62], [-7.74, 3.97, 15.16], [-5.52, 2.03, 15.42], [-6.03, -1.55, 15.74], [-7.62, 1.95, 15.78], [-2.67, 1.76, 15.84], [-0.53, -0.13, 16.08], [-4.15, 3.09, 16.47], [-2.57, -0.21, 16.5], [-4.58, -0.39, 16.69], [-5.5, 4.69, 16.82], [-2.77, 4.33, 17.23], [-7.31, 2.87, 17.69], [-11.06, -4.67, 6.51], [-11.95, 0.3, 6.68], [-12.38, -3.13, 6.65], [-10.86, -6.79, 6.52], [-9.01, 0.1, 7.12], [-6.81, -1.79, 7.29], [-10.51, 1.61, 7.26], [-8.89, -1.97, 7.33], [-10.96, -1.96, 7.66], [-8.81, -4.0, 7.85], [-9.09, 2.69, 8.36], [-10.67, -6.16, 8.68], [-10.96, 0.56, 9.2], [-8.76, -1.38, 9.47], [-9.23, -4.97, 9.65], [-10.84, -1.52, 9.67], [-12.93, -1.68, 9.86], [-10.67, -3.55, 10.24], [-7.3, -0.19, 10.44], [-8.89, 3.28, 10.41], [-7.79, -3.8, 10.66], [-8.76, 1.25, 10.93], [-9.7, -6.05, 11.42], [-10.7, -0.92, 11.68], [-7.77, -1.23, 12.19], [-12.6, -3.16, 12.44], [-9.24, 0.19, 12.7], [-7.65, -3.29, 12.68], [-9.73, -3.44, 12.86], [-10.65, 1.67, 13.28], [-11.15, -1.97, 13.42], [-9.58, -5.44, 13.47], [-7.81, 1.36, 13.73], [-12.6, -0.52, 13.92], [-9.66, -0.9, 14.46], [-7.5, -2.68, 14.69], [-11.61, -3.02, 15.18], [-9.38, -4.99, 15.52], [-13.08, -1.56, 15.65], [-11.43, -5.02, 15.95], [-9.73, 1.7, 15.88], [-7.5, -0.1, 16.28], [-7.96, -3.86, 16.49], [-9.54, -0.31, 16.55], [-11.55, -0.52, 16.59], [-9.3, -2.37, 17.01], [-6.41, -2.78, 17.31], [-11.33, -3.84, 17.81], [-2.21, 4.72, 31.89], [-10.09, -5.77, 30.28], [-3.61, 4.7, 30.62], [-0.58, -0.2, 30.74], [-11.54, -4.36, 30.76], [-2.21, 4.71, 29.11], [-10.1, -5.76, 28.44], [-2.21, 4.72, 26.96], [-0.62, 1.22, 26.88], [-11.67, -3.78, 27.03], [-3.64, 6.23, 27.03], [-10.1, -5.76, 25.42], [-2.21, 4.72, 24.94], [-10.2, -5.76, 23.44], [-3.45, 4.62, 23.38], [-3.75, 6.62, 23.45], [-11.55, -4.21, 23.42], [-2.22, 4.63, 21.86], [-10.03, -5.78, 21.44], [-12.97, -2.29, 19.75], [-0.64, 1.02, 20.09], [-11.58, -3.81, 19.93], [-3.68, 6.09, 20.07], [-10.13, -5.61, 18.76], [-5.02, 4.72, 31.89], [-2.02, 1.22, 30.28], [-6.42, 4.7, 30.62], [-3.39, -0.2, 30.74], [-3.47, 2.63, 30.76], [-5.02, 4.71, 29.11], [-2.03, 1.23, 28.44], [-5.02, 4.72, 26.96], [-3.43, 1.22, 26.88], [-3.59, 3.21, 27.03], [-3.28, -0.76, 27.03], [-2.03, 1.22, 25.42], [-5.02, 4.72, 24.94], [-1.91, 1.19, 23.43], [-6.36, 4.81, 23.43], [-3.44, -0.19, 23.5], [-3.46, 2.63, 23.48], [-5.01, 4.68, 22.14], [-2.11, 1.2, 21.42], [-4.97, 4.65, 19.37], [-3.55, 1.15, 19.9], [-3.62, 3.14, 19.84], [-3.25, -0.98, 19.93], [-1.97, 1.22, 18.74], [-4.66, -2.27, 31.89], [-4.83, 1.22, 30.28], [-6.06, -2.28, 30.62], [-6.2, -0.2, 30.74], [-6.28, 2.63, 30.76], [-4.66, -2.28, 29.11], [-4.84, 1.23, 28.44], [-4.66, -2.27, 26.96], [-6.24, 1.22, 26.88], [-6.4, 3.21, 27.03], [-6.09, -0.76, 27.03], [-4.84, 1.22, 25.42], [-4.66, -2.27, 24.94], [-4.97, 1.27, 23.42], [-6.15, -2.26, 23.43], [-6.21, -0.28, 23.52], [-6.29, 2.78, 23.51], [-4.65, -2.23, 22.21], [-4.82, 1.18, 21.47], [-4.74, -2.36, 19.56], [-6.17, 1.07, 19.89], [-6.32, 3.17, 19.75], [-6.09, -0.88, 20.17], [-4.76, 0.71, 18.42], [-7.47, -2.27, 31.89], [-7.64, 1.22, 30.28], [-8.87, -2.28, 30.62], [-9.01, -0.2, 30.74], [-9.09, 2.63, 30.76], [-7.47, -2.28, 29.11], [-7.65, 1.23, 28.44], [-7.47, -2.27, 26.96], [-9.06, 1.22, 26.88], [-6.05, -3.78, 27.03], [-8.9, -0.76, 27.03], [-7.65, 1.22, 25.42], [-7.47, -2.27, 24.94], [-7.67, 1.23, 23.39], [-9.04, -2.34, 23.38], [-9.02, -0.33, 23.46], [-9.09, 2.76, 23.49], [-7.51, -2.21, 22.12], [-7.59, 1.3, 21.42], [-7.55, -2.18, 19.67], [-8.84, 1.47, 19.8], [-6.08, -3.58, 20.4], [-8.86, -0.63, 19.94], [-7.51, 0.86, 18.32], [-10.28, -2.27, 31.89], [-10.45, 1.22, 30.28], [-11.68, -2.28, 30.62], [-11.83, -0.2, 30.74], [-8.73, -4.36, 30.76], [-10.28, -2.28, 29.11], [-10.46, 1.23, 28.44], [-10.28, -2.27, 26.96], [-11.87, 1.22, 26.88], [-8.86, -3.78, 27.03], [-11.71, -0.76, 27.03], [-10.46, 1.22, 25.42], [-10.28, -2.27, 24.94], [-10.35, 1.21, 23.38], [-11.69, -2.21, 23.37], [-11.82, -0.2, 23.42], [-8.69, -4.33, 23.44], [-10.28, -2.24, 21.85], [-10.37, 1.26, 21.38], [-10.28, -2.14, 19.74], [-11.77, 1.36, 19.98], [-8.8, -3.67, 20.14], [-11.77, -0.67, 19.9], [-10.42, 1.31, 18.67]], "relaxed_positions_A": [[-7.2, 2.31, 6.51], [-4.92, 0.3, 6.68], [-5.35, -3.13, 6.65], [-7.01, 0.19, 6.52], [-1.98, 0.1, 7.12], [-2.95, 5.19, 7.29], [-3.48, 1.61, 7.26], [-5.03, 5.01, 7.33], [-3.93, -1.96, 7.66], [-4.95, 2.99, 7.85], [-2.06, 2.69, 8.36], [-6.81, 0.82, 8.68], [-3.93, 0.56, 9.2], [-4.9, 5.61, 9.47], [-5.38, 2.01, 9.65], [-3.81, -1.52, 9.67], [-5.9, -1.68, 9.86], [-6.81, 3.43, 10.24], [-3.45, 6.79, 10.44], [-1.86, 3.28, 10.41], [-3.94, 3.18, 10.66], [-1.73, 1.25, 10.93], [-5.84, 0.94, 11.42], [-3.67, -0.92, 11.68], [-3.92, 5.77, 12.19], [-5.6, -3.16, 12.45], [-2.2, 0.22, 12.68], [-3.82, 3.7, 12.65], [-5.91, 3.57, 12.88], [-3.64, 1.67, 13.22], [-4.17, -1.95, 13.41], [-5.75, 1.54, 13.44], [-0.79, 1.41, 13.74], [-5.62, -0.52, 13.99], [-2.69, -0.84, 14.41], [-3.66, 4.31, 14.63], [-7.77, 3.99, 15.18], [-5.56, 2.04, 15.43], [-6.07, -1.53, 15.78], [-7.65, 1.98, 15.81], [-2.69, 1.77, 15.78], [-0.56, -0.08, 16.1], [-4.16, 3.09, 16.46], [-2.6, -0.21, 16.52], [-4.63, -0.31, 16.68], [-5.54, 4.68, 16.75], [-2.81, 4.32, 17.27], [-7.43, 2.93, 17.76], [-11.06, -4.67, 6.51], [-11.95, 0.3, 6.68], [-12.38, -3.13, 6.65], [-10.86, -6.79, 6.52], [-9.01, 0.1, 7.12], [-6.81, -1.79, 7.29], [-10.51, 1.61, 7.26], [-8.89, -1.97, 7.33], [-10.96, -1.96, 7.66], [-8.81, -4.0, 7.85], [-9.09, 2.69, 8.36], [-10.67, -6.16, 8.68], [-10.96, 0.56, 9.2], [-8.76, -1.38, 9.47], [-9.23, -4.97, 9.65], [-10.84, -1.52, 9.67], [-12.93, -1.68, 9.86], [-10.67, -3.55, 10.24], [-7.3, -0.19, 10.44], [-8.89, 3.28, 10.41], [-7.79, -3.8, 10.66], [-8.76, 1.25, 10.93], [-9.7, -6.05, 11.42], [-10.7, -0.92, 11.68], [-7.78, -1.22, 12.2], [-12.61, -3.16, 12.46], [-9.25, 0.2, 12.71], [-7.68, -3.29, 12.69], [-9.76, -3.42, 12.89], [-10.66, 1.68, 13.26], [-11.18, -1.95, 13.45], [-9.58, -5.44, 13.49], [-7.83, 1.39, 13.74], [-12.63, -0.51, 13.97], [-9.7, -0.86, 14.49], [-7.53, -2.65, 14.7], [-11.65, -2.98, 15.23], [-9.42, -4.93, 15.51], [-13.11, -1.53, 15.74], [-11.47, -4.98, 15.98], [-9.75, 1.75, 15.89], [-7.55, -0.06, 16.26], [-7.98, -3.82, 16.52], [-9.56, -0.28, 16.59], [-11.58, -0.42, 16.59], [-9.32, -2.34, 17.09], [-6.46, -2.72, 17.35], [-11.29, -3.82, 17.84], [-2.3, 4.75, 31.93], [-10.19, -5.74, 30.33], [-3.7, 4.74, 30.66], [-0.67, -0.17, 30.78], [-11.63, -4.33, 30.8], [-2.3, 4.74, 29.16], [-10.19, -5.73, 28.48], [-2.3, 4.75, 27.0], [-0.71, 1.26, 26.92], [-11.76, -3.75, 27.07], [-3.73, 6.26, 27.07], [-10.19, -5.73, 25.46], [-2.3, 4.75, 24.98], [-10.29, -5.72, 23.46], [-3.54, 4.66, 23.43], [-3.85, 6.65, 23.5], [-11.62, -4.17, 23.47], [-2.31, 4.63, 21.92], [-10.14, -5.78, 21.46], [-12.99, -2.27, 19.81], [-0.75, 1.01, 20.13], [-11.67, -3.81, 19.98], [-3.76, 6.09, 20.11], [-10.25, -5.6, 18.79], [-5.11, 4.75, 31.93], [-2.11, 1.25, 30.33], [-6.51, 4.74, 30.66], [-3.48, -0.17, 30.78], [-3.56, 2.66, 30.8], [-5.11, 4.74, 29.16], [-2.12, 1.26, 28.48], [-5.11, 4.75, 27.0], [-3.52, 1.26, 26.92], [-3.68, 3.24, 27.07], [-3.37, -0.73, 27.07], [-2.12, 1.26, 25.46], [-5.11, 4.75, 24.98], [-2.0, 1.23, 23.47], [-6.45, 4.86, 23.48], [-3.53, -0.16, 23.54], [-3.56, 2.68, 23.52], [-5.09, 4.72, 22.2], [-2.21, 1.24, 21.45], [-5.06, 4.71, 19.33], [-3.65, 1.2, 19.93], [-3.69, 3.2, 19.8], [-3.35, -0.97, 19.92], [-2.05, 1.21, 18.77], [-4.75, -2.23, 31.93], [-4.92, 1.25, 30.33], [-6.15, -2.25, 30.66], [-6.29, -0.17, 30.78], [-6.37, 2.66, 30.8], [-4.75, -2.25, 29.16], [-4.93, 1.26, 28.48], [-4.75, -2.24, 27.0], [-6.33, 1.26, 26.92], [-6.5, 3.24, 27.07], [-6.18, -0.73, 27.07], [-4.93, 1.26, 25.46], [-4.75, -2.24, 24.98], [-5.05, 1.31, 23.46], [-6.24, -2.22, 23.48], [-6.3, -0.23, 23.53], [-6.38, 2.81, 23.54], [-4.74, -2.2, 22.25], [-4.88, 1.22, 21.51], [-4.87, -2.38, 19.7], [-6.3, 1.16, 19.93], [-6.31, 3.25, 19.81], [-6.19, -0.82, 20.19], [-4.87, 0.79, 18.45], [-7.56, -2.23, 31.93], [-7.73, 1.25, 30.33], [-8.96, -2.25, 30.66], [-9.1, -0.17, 30.78], [-9.18, 2.66, 30.8], [-7.56, -2.25, 29.16], [-7.74, 1.26, 28.48], [-7.56, -2.24, 27.0], [-9.15, 1.26, 26.92], [-6.14, -3.75, 27.07], [-8.99, -0.73, 27.07], [-7.74, 1.26, 25.46], [-7.56, -2.24, 24.98], [-7.78, 1.27, 23.44], [-9.15, -2.32, 23.42], [-9.12, -0.29, 23.49], [-9.19, 2.8, 23.52], [-7.61, -2.16, 22.18], [-7.67, 1.38, 21.46], [-7.68, -2.12, 19.75], [-8.93, 1.48, 19.88], [-6.24, -3.56, 20.48], [-8.95, -0.56, 20.05], [-7.6, 0.93, 18.34], [-10.37, -2.23, 31.93], [-10.54, 1.25, 30.33], [-11.78, -2.25, 30.66], [-11.92, -0.17, 30.78], [-8.82, -4.33, 30.8], [-10.37, -2.25, 29.16], [-10.55, 1.26, 28.48], [-10.37, -2.24, 27.0], [-11.96, 1.26, 26.92], [-8.95, -3.75, 27.07], [-11.8, -0.73, 27.07], [-10.55, 1.26, 25.46], [-10.37, -2.24, 24.98], [-10.44, 1.24, 23.42], [-11.78, -2.16, 23.43], [-11.91, -0.18, 23.44], [-8.78, -4.28, 23.47], [-10.38, -2.23, 21.9], [-10.51, 1.27, 21.43], [-10.35, -2.13, 19.77], [-11.85, 1.39, 19.99], [-8.9, -3.66, 20.19], [-11.85, -0.64, 19.92], [-10.52, 1.37, 18.67]], "largest_force_eV_per_A": 0.021}, "notes_on_the_results": {"warnings": ["Alone, the slab of TaO₂ has rearranged, moving an atom of O by 1.3 Å. Its bare levels are that slab's, and the work is measured against it."]}, "run_times": ["structure search with the learned potential PET-MAD and D3 (216 atoms): 657 s on 16 vCPUs (AMD EPYC).", "r²SCAN+rVV10 relaxation of a slab in our DFT code, 8 runs (96 to 216 atoms): 118 to 1,664 s each on 16 vCPUs (AMD EPYC).", "r²SCAN+rVV10 single point of a slab in our DFT code, 3 runs (216 atoms): 282 to 449 s each on 60 vCPUs (Intel Xeon).", "r²SCAN+rVV10 single point of a slab in our DFT code, 4 runs (96 to 120 atoms): 58 to 127 s each on 16 vCPUs (AMD EPYC)."]}